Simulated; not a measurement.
{"formula": "W2Ni3Ir4", "space_group": "C2/m", "property": "optical response and colour of a metal", "method": {"name": "r²SCAN", "program": "dft", "known_error": "In our tests on 21 metals, its reflectance near 633 nm missed the measured one by 4 percentage points in the median, but by 19 to 28 in copper, TiN and AuAl₂, and in an earlier test by 38 in VN."}, "notes": ["The spectrum is that of independent particles, without local fields or spin–orbit coupling. The free electrons' damping isn't calculated, but taken as 0.1 eV. The transitions between bands are smeared by 0.1 eV, and their lifetimes, which would smooth peaks and dips, are left out.", "A reflectance is a flat surface's at normal incidence, and the colour is that of its mirror reflection in daylight. They and ε are means over polarisations. The film is free-standing and has that mean ε, and the sunlight is AM1.5G. The sphere is far smaller than the wavelength, and a value for a range is a mean over photon energy. The dip is the lowest clear local minimum from 390 to 750 nm, and its place is only rough.", "The lowest plasmon is taken as the first energy at which ε₁ rises through zero with an ε₂ under 2, or under 5 if that zero is sharp."], "values": {"unscreened_plasma_energy_of_free_electrons_eV": 3.75, "least_unscreened_plasma_energy_over_polarisations_eV": 3.54, "polarisation_of_plasmon_and_onset": "in the direction in which the crystal conducts best", "lowest_plasmon_eV": null, "interband_onset_eV": null, "reflectance_percent": {"450 nm": 61, "550 nm": 58, "633 nm": 59, "650 nm": 59}, "permittivity_at_633_nm": {"ε1": 5.6, "ε2": 32}, "dip_in_reflectance": {"wavelength_nm": 550, "reflectance_percent": 58}, "interband_ε2": {"0.5 eV": 134, "0.75 eV": 66, "1 eV": 44, "1.25 eV": 37, "1.5 eV": 37, "2 eV": 32, "3 eV": 31, "5 eV": 10}, "colour_CIELAB": {"L*": 81, "a*": 1, "b*": -2, "C*": 2}, "sunlight_absorbed_by_an_opaque_piece_percent": 36, "daylight_through_a_10_nm_film_percent": 13, "width_of_hyperbolic_range_eV": 0.0, "absorption_of_a_small_sphere_in_water_um2_per_um3": {"400 to 700 nm": 7.7, "700 to 1350 nm": 3.7}, "mean_interband_ε2_from_800_to_2500_nm": 56}, "structure": {"cell": {"a": 8.399, "b": 3.79, "c": 7.9, "beta": 107.13}, "sites": [["W", "4i", 0.3305, 0, 0.7748], ["Ni", "2a", 0, 0, 0], ["Ni", "4i", 0.3313, 0, 0.4481], ["Ir", "4i", 0.0053, 0, 0.3388], ["Ir", "4i", 0.3385, 0, 0.1128]], "relaxed_in": "r²SCAN", "starting_structure": "a calculated one from the Alexandria database"}, "ground_state": {"method": "r²SCAN", "program": "dft", "energy_above_hull_meV_per_atom": 71, "magnetic_order": "none"}, "notes_on_the_results": {"notes": ["The free electrons' plasma energy is 3.75 eV (4.0 nearly perpendicular to the ab plane, 3.7 at 9° from a and 3.5 along b). The plasmon is given for light polarised in the direction in which the crystal conducts best. That polarisation's ε₁ first rises through zero at 1.23 eV, but with an ε₂ of 36 that is too damped to count as a plasmon. That polarisation has no plasmon up to 24 eV.", "For light polarised in the direction in which the crystal conducts best, the ε₂ of the transitions between bands is already over 1 at 0.3 eV, the lowest energy that is looked at, so no onset is given.", "At 633 nm, depending on the polarisation, the reflectance runs from 57 to 60%, a contrast of 3 points.", "The absorption of a small sphere of it in water has no strong, clear peak between 0.5 and 5 eV, but rises to 47 μm² per μm³ by 5 eV. The sphere's plasmon needs ε₁ near −3.5 and a small ε₂.", "From 2.68 eV to 3.18 eV, ε₁ is negative for one polarisation and positive for another, and that is the widest of several such stretches. But to count as hyperbolic it has to be larger in size than ε₂ in both, and no such range is 0.05 eV wide. Within that stretch it comes nearest at 2.96 eV, where ε is −6.0 + 34i nearly perpendicular to the ab plane and 5.5 + 32i at 9° from a."]}, "run_times": {"this_property": ["r²SCAN single point with independent-particle optics (9 atoms, 576 k-points, 288-point k-mesh for the optics, 161 bands, k·p interpolation between the k-points): 70 s on 16 vCPUs (AMD EPYC)."]}}